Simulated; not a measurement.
{"material": "amorphous Al₅₄Si₄₆ oxynitride with 49% N", "nominal_atomic_percent": {"Al": 22.6, "N": 28.49, "O": 29.66, "Si": 19.25}, "how_its_cells_were_made": "The learned potential PET-MAD-S 1.6 cooled 6 melts of about 98 atoms (starting temperature 3800 to 4300 K) at 84 to 94 K/ps, with its pressure corrected to DFT's, to 45% of their starting temperature, and then to 300 K in a few ps. VASP, in r²SCAN+rVV10 without spin, then relaxed each glass's atoms and volume at 0 K. Springs kept the hot anions from pairing. So fast a quench leaves more disorder than a real glass has, and the composition may really crystallise or unmix.", "cells": 6, "density": {"method": "The volume that VASP's r²SCAN+rVV10 gave after the learned potential's quench.", "known_error": "It was 4% from the measured density (root mean square) in 45 oxide glasses and dense films.", "g_per_cm3": 2.94}, "thermal_conductivity": {"method": "Calculated by the harmonic theory of Allen and Feldman, in r²SCAN+rVV10 without spin, by our plane-wave PAW DFT code. That relaxed each cell's atoms again at its volume, to 0.003 eV/Å, and found its force constants by perturbation theory, at 500 eV and Γ. They were interpolated to 4×4×4 wavevectors, with the long-ranged forces of the Born charges. A mode's diffusivity sums its couplings to the others by the heat flux, and we gave that sum's delta function a Gaussian's standard deviation of 1.7 meV, which is four spacings of the lower half of the modes. The modes have Bose–Einstein statistics, and the structure is frozen at every temperature. Anharmonicity, the long free paths of sound waves, any electrons' heat and a film's interfaces are left out.", "known_error": "It usually reads low, and it failed its check on films. For about 55 bulk oxide glasses at room temperature, it gave a median 0.8 of the measured value, and 0.65 to 1.1 for eight in ten. About a quarter of those were measured as diffusivities, which we multiplied by our own heat capacities. For 19 oxide and nitride films the median was 0.8 too, but that range was 0.5 to 1.6, and it predicted the changes between one laboratory's films no better than assuming none. In–Zn and In–Ga–Zn oxides read 0.45 to 0.75, and no oxide of Hf or Zr could be checked. Other temperatures are nearly unchecked, and the cold values can be much lower still, as Si₃N₄'s was at 100 K.", "numerical_tests": "In tests on three to fourteen oxide cells each, other k-points, a higher cutoff or HSE06 moved the value at 300 K by under 2%. Twice the atoms moved Al₂O₃'s by 2%, and SiO₂'s by −1 ± 8%. VASP's force constants, with our own sum, agreed within 3% in two cells.", "cautions": ["Some of these results are doubtful; see the notes after them."], "at_300_k_w_per_m_k": 1.3, "its_standard_error_over_the_cells": 0.02, "by_cell_at_300_k_w_per_m_k": {"1": 1.23, "2": 1.29, "3": 1.28, "4": 1.34, "5": 1.28, "6": 1.39}, "thermal_diffusivity_at_300_k_mm2_per_s": 0.597, "by_temperature_w_per_m_k": {"100 K": 0.502, "150 K": 0.794, "200 K": 1.02, "250 K": 1.18, "300 K": 1.3, "400 K": 1.46, "500 K": 1.56, "600 K": 1.62}, "notes_on_the_results": {"cautions": ["In cells 2, 3, 4, 5 and 6, halving or doubling the Gaussian changes the value at 100 K by 10 to 12%."]}}, "minimum_thermal_conductivity": {"method": "Cahill and Pohl's formula, for comparison, with the speeds of sound from Voigt's averages of VASP's r²SCAN+rVV10 elastic constants. For those a learned potential proposed how the ions follow a strain.", "known_error": "For about 75 oxides and nitrides, the value at 300 K was a median 1.0 times the measured one, and 0.7 to 1.6 for eight in ten. Such cells' Young's moduli average about a fifth under the measured ones, so the speeds are probably a tenth low.", "longitudinal_and_transverse_speeds_km_per_s": [8.35, 4.81], "at_300_k_w_per_m_k": 1.4, "at_high_temperature_w_per_m_k": 2.0}, "thermodynamics": {"method": "Our harmonic sums over the same r²SCAN+rVV10 modes of our DFT code, at constant volume.", "known_error": "They weren't checked against measurements. They leave out anharmonicity, expansion, the glass transition and the configurational entropy.", "heat_capacity_j_per_g_k": {"100 K": 0.207, "150 K": 0.369, "200 K": 0.515, "250 K": 0.639, "300 K": 0.741, "400 K": 0.889, "500 K": 0.985, "600 K": 1.05}, "vibrational_entropy_at_300_k_j_per_k_and_mole_of_atoms": 12.1, "zero_point_energy_mev_per_atom": 101.0}, "vibrations": {"method": "Our sums over the same harmonic r²SCAN+rVV10 modes and Allen–Feldman diffusivities of our DFT code, with the cells pooled. A participation ratio is 1 where all atoms share a mode's energy equally.", "known_error": "They weren't checked against measurements. In four cells of various glasses, VASP's wavenumbers agreed within about 5 cm⁻¹ (root mean square). So small a cell describes the lowest band poorly, and overstates a localised mode's participation ratio.", "columns": ["per cent of the modes", "their mean diffusivity in mm²/s", "per cent of the conductivity at 300 K", "their mean participation ratio at Γ", "per cent of the infrared intensity at Γ, by the Born charges of every cell"], "by_wavenumber_per_cm": {"0 to 100": [1.8, 1.574, 8.0, 0.26, 0.2], "100 to 200": [9.7, 0.829, 21.5, 0.45, 1.4], "200 to 300": [13.6, 0.717, 24.0, 0.47, 2.9], "300 to 400": [13.7, 0.629, 19.2, 0.48, 5.3], "400 to 500": [11.1, 0.512, 11.0, 0.46, 6.6], "500 to 600": [10.1, 0.439, 7.2, 0.41, 9.8], "600 to 700": [9.6, 0.322, 4.1, 0.35, 13.0], "700 to 800": [8.7, 0.241, 2.2, 0.27, 15.4], "800 to 900": [6.9, 0.22, 1.2, 0.18, 16.9], "900 to 1000": [6.2, 0.207, 0.8, 0.14, 12.7], "1000 to 1100": [5.4, 0.214, 0.5, 0.13, 10.0], "1100 to 1200": [2.9, 0.206, 0.2, 0.08, 5.4], "1200 to 1300": [0.2, 0.054, 0.0, 0.03, 0.3]}}, "dielectric_response": {"method": "Perturbation theory in r²SCAN+rVV10 by our DFT code, on a shifted 2×2×2 mesh, with the ions' part from the harmonic modes at Γ. One soft mode can dominate that part in a cell, so these are medians over every cell.", "known_error": "These weren't themselves checked against measurements. In 356 oxide cells both constants were a median 2% above those of a method in VASP, whose static constant erred by about 25% against measured oxides. That one was 1.6 to 1.8 times too high for five of nine films with much La or Zr, and only 0.4 to 0.6 of the four highest measured constants, those of Nb₂O₅, SrTa₂O₆, LaLuO₃ and a bismuth borate.", "electronic_dielectric_constant": 3.35, "static_dielectric_constant": 8.36, "mean_born_charges_e": {"Al": 2.74, "N": -2.28, "O": -1.95, "Si": 3.15}}, "run_times": ["r²SCAN+rVV10 relaxation, perturbation theory with a field and Allen–Feldman sums in our DFT code, 6 runs (98 atoms): 286 to 372 s each on 16 vCPUs (AMD EPYC)."]}